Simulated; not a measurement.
{"formula": "CsFe(SO4)2", "space_group": "P-3", "property": "altermagnetism and spin splitting", "method": {"name": "r²SCAN+U (U = 2.5 eV on Fe)", "program": "dft", "known_error": "Its classing of a given order agreed with a second analysis for all 137 antiferromagnets in our tests, so it is as sure as the calculated order and structure."}, "notes": ["These values belong to the calculated collinear order, which may well not be the real one, and another order would have others.", "The remaining notes are on the crystal's structure and ground state.", "In our tests on oxides, the gap in r²SCAN with a U missed measured ones by 0.5 eV on average, and was about as often too wide as too narrow.", "r²SCAN+U can choose the wrong magnetic order, or give one to a crystal that really has none."], "structure": {"cell": {"a": 4.914, "c": 8.817}, "sites": [["Cs", "1a", 0, 0, 0], ["Fe", "1b", 0, 0, 0.5], ["S", "2d", "1/3", "2/3", 0.3095], ["O", "2d", "1/3", "2/3", 0.1446], ["O", "6g", 0.0753, 0.3609, 0.3661]], "relaxed_in": "r²SCAN+U (U = 2.5 eV on Fe)", "starting_structure": "a calculated one from the Materials Project"}, "values": {"is_altermagnet": false, "largest_spin_moment_within_a_sphere_μB": 4.08}, "ground_state": {"method": "r²SCAN+U", "program": "dft", "energy_above_hull_meV_per_atom": 0, "magnetic_order": "antiferromagnetic"}, "notes_on_the_results": {"notes": ["In the calculated order, spins are opposed in 2/3 of the Fe–Fe pairs at 4.91 Å. The real crystal's pattern can be another.", "It isn't an altermagnet, since a translation takes one spin's atoms to the other's, which makes the two spins' bands the same at every k-point. None of the orders that were searched is one."]}}